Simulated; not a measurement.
{"formula": "ZrRhSb", "space_group": "F-43m", "property": "point defect", "of": {"defect": "Zr vacancy"}, "method": {"name": "HSE06 supercell at one k-point, with the atoms held where r²SCAN left them after a search in PBEsol, and corrected for its size", "program": "VASP 6.6.1, with our DFT code for the band gap and the permittivities, and pydefect 0.10.1 for the correction"}, "notes": ["Each charge's spin was chosen at a k-point that splits degenerate levels, and in PBEsol unless another came close there, so a higher one may be the true one.", "The remaining notes are on the crystal's structure and ground state.", "The gap in r²SCAN is typically 20 to 30% too narrow, by our tests."], "caution": "Some of these results are doubtful; see the notes after them.", "structure": {"cell": {"a": 6.296}, "sites": [["Zr", "4a", 0, 0, 0], ["Rh", "4c", 0.25, 0.25, 0.25], ["Sb", "4b", 0.5, 0.5, 0.5]], "relaxed_in": "r²SCAN", "starting_structure": "a calculated one from the Materials Project"}, "values": {"host_band_gap_eV": 1.54, "stable_charges": [2, 1, 0, -1, -2, -3, -4], "transition_levels": [{"charges": "+2/+1", "above_valence_band_eV": 0.13, "below_conduction_band_eV": 1.41}, {"charges": "+1/0", "above_valence_band_eV": 0.22, "below_conduction_band_eV": 1.32}, {"charges": "0/-1", "above_valence_band_eV": 0.3, "below_conduction_band_eV": 1.24}, {"charges": "-1/-2", "above_valence_band_eV": 0.62, "below_conduction_band_eV": 0.92}, {"charges": "-2/-3", "above_valence_band_eV": 0.63, "below_conduction_band_eV": 0.91}, {"charges": "-3/-4", "above_valence_band_eV": 0.73, "below_conduction_band_eV": 0.81}]}, "ground_state": {"method": "r²SCAN", "program": "our DFT code", "energy_above_hull_meV_per_atom": 0, "magnetic_order": "none"}, "notes_on_the_results": {"notes": ["Charges from +2 to −4 were calculated, in a supercell of 48 atoms whose images lie 10.9 Å apart. There, at one mean-value k-point, away from Γ, VASP relaxed 17 defect structures with PBEsol, and then, with r²SCAN, the best at each charge that the defect held. A relaxation stops, often at its first step in the second functional, once it is predicted to gain under 4 meV more in the first or 8 meV in the second, and that gain is counted. One that runs out of steps may have up to 50 meV left. The size correction (after Kumagai and Oba) uses a static permittivity of 22.", "VASP then ran HSE06 on seven of the defect's structures and on the perfect cell, with the atoms held. Those are the states that were stable in r²SCAN or might become so, and the hybrid hasn't tested any other charge. The valence-band top is the perfect cell's highest level, moved by r²SCAN's step from its k-point to the true top, and the gap of 1.5 eV is HSE06's by our DFT code. These values leave out spin–orbit coupling, which narrows the ground state's gap by 0.05 eV.", "As the Fermi level rises through the gap, the defect's charge goes from +2 to +1, then 0, then −1, then −2, then −3, then −4. (+2/+1) lies 0.13 eV above the valence-band top and 1.41 eV below the conduction-band bottom. (+1/0) lies 0.22 eV above the valence-band top and 1.32 eV below the conduction-band bottom. (0/−1) lies 0.30 eV above the valence-band top and 1.24 eV below the conduction-band bottom. (−1/−2) lies 0.62 eV above the valence-band top and 0.92 eV below the conduction-band bottom. (−2/−3) lies 0.63 eV above the valence-band top and 0.91 eV below the conduction-band bottom. (−3/−4) lies 0.73 eV above the valence-band top and 0.81 eV below the conduction-band bottom.", "Counting from the valence-band top, the study from r²SCAN's energies, in the same gap, has (+2/+1) at 0.19 eV; (+1/0) at 0.30 eV; (0/−1) at 0.40 eV; (−1/−2) at 0.61 eV; (−2/−3) at 0.69 eV; (−3/−4) at 0.79 eV. Not all of that study's levels are settled.", "At a charge of 0, with two unpaired electrons and 64% of the atoms' spin on three Rh, its 4 nearest Rh (at first 2.73 Å away) move by under 0.05 Å on average, and its 6 nearest Sb (at first 3.15 Å away) move by under 0.05 Å on average. At a charge of −1, with three unpaired electrons and 63% of the atoms' spin on four Rh, its 4 nearest Rh (at first 2.73 Å away) move by under 0.05 Å on average, and its 6 nearest Sb (at first 3.15 Å away) move by under 0.05 Å on average. At a charge of +1, with one unpaired electron and 44% of the atoms' spin on one Rh, its 4 nearest Rh (at first 2.73 Å away) move about 0.05 Å inwards, and its 6 nearest Sb (at first 3.15 Å away) move by under 0.05 Å on average. At a charge of −2, with two unpaired electrons and 53% of the atoms' spin on three Rh, its 4 nearest Rh (at first 2.73 Å away) move about 0.1 Å outwards, and its 6 nearest Sb (at first 3.15 Å away) move about 0.05 Å inwards. At a charge of +2, its 4 nearest Rh (at first 2.73 Å away) move about 0.1 Å inwards, and its 6 nearest Sb (at first 3.15 Å away) move about 0.05 Å outwards.", "This method has missed carriers that trap themselves on low-spin Co in its oxides, so it may miss one on Rh here, and a level near a band edge may in truth be deeper. That near the valence-band top, and at so high a charge, (+2/+1) may not lie in the gap at all, given the error of the correction for the cell's size.", "The charges +1, 0, −2 and −3 are stable by 0.05 eV at most, which is within this method's error, so they may not all be stable."], "on_the_method": {"known_error": "This sort of defect wasn't checked systematically, but donors' levels deeper than 0.1 eV were 0.3 eV from measured ones on average, and anion vacancies' 0.5 eV."}}, "run_times": {"this_property": ["Our DFT code, r²SCAN single point (3 atoms, 5×5×5 k-mesh): 5 s on 4 vCPUs (Intel Xeon).", "Our DFT code, HSE06 single point with band energies (3 atoms, 6×6×6 k-mesh, bands at 3 k-points): 20 s on 16 vCPUs (Intel Xeon).", "Our DFT code, r²SCAN single point with band energies (3 atoms, 7×7×7 k-mesh, bands at 4 k-points): 7 s on 4 vCPUs (Intel Xeon).", "Our DFT code, r²SCAN DFPT Γ-point phonons, permittivity and Born charges with their ground state (3 atoms, 6×6×6 k-mesh, further k-points of its own for the field's response): 19 s on 4 vCPUs (AMD EPYC).", "pydefect, finite-size charge corrections, 26 runs: 1 to 3 s each on 4 vCPUs (AMD EPYC), summing to 57 s.", "Its runs, timed or not, include those on the perfect crystal, and the semilocal search for the defect's structures."]}}